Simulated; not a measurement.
{"formula": "CdAlSbS", "space_group": "R3m", "property": "point defect", "of": {"defect": "Sb vacancy"}, "method": {"name": "r²SCAN+rVV10 supercell at one k-point, searched from several starting structures in PBEsol, corrected for its size, and set against HSE06's band edges", "program": "VASP 6.6.1, with our DFT code for the band edges and the permittivity, and pydefect 0.10.1 for the correction", "known_error": "Seven anion vacancies' levels were 0.6 eV from measured ones on average; formation energies were 0.5 eV off for Schottky and Frenkel pairs, nearly all in halides, and a like calculation of neutral oxygen vacancies was 0.8 eV off."}, "notes": ["Charges from +3 to +1 were calculated, in a supercell of 48 atoms whose images lie 11.2 Å apart. There, at one mean-value k-point, away from Γ, VASP relaxed seven defect structures with PBEsol, and then, with r²SCAN+rVV10, the best at each charge that the defect held. A relaxation stops, often at its first step in the second functional, once it is predicted to gain under 4 meV more in the first or 8 meV in the second, and that gain is counted. One that runs out of steps may have up to 50 meV left. The size correction (after Kumagai and Oba) uses a static permittivity of 10.4 to 10.7 by axis.", "The remaining notes are on the crystal's structure and ground state.", "Without spin–orbit coupling, a narrow gap in r²SCAN+rVV10 of a compound of Sb, Te, Hg or Tl can be too wide as well as too narrow.", "With spin–orbit coupling a gap in r²SCAN+rVV10 is usually too narrow, so it needn't be nearer the real one than the gap without."], "caution": "Some of these results are doubtful; see the notes after them.", "values": {"host_band_gap_eV": 1.05, "stable_charges": null, "transition_levels": [{"charges": "+1/0", "above_valence_band_eV": null, "below_conduction_band_eV": null}], "formation_energy_with_fermi_level_at_valence_band_top_eV": {"+3": 2.93, "+1": 2.81, "0": 3.84}, "formation_energy_with_fermi_level_in_mid_gap_eV": 3.34, "growth_for_these_energies": {"favours_the_defect": "most", "chemical_potentials_from_elements_at_0_K_eV": {"Sb": -0.16}, "in_equilibrium_with": ["the phases into which the crystal would decompose, in its place", "elemental Cd", "solid CdSb from the Materials Project"]}}, "structure": {"cell": {"a": 4.267, "c": 20.548}, "sites": [["Cd", "3a", 0, 0, 0], ["Al", "3a", 0, 0, 0.4883], ["Sb", "3a", 0, 0, 0.8657], ["S", "3a", 0, 0, 0.3769]], "relaxed_in": "r²SCAN+rVV10", "starting_structure": "a calculated one, made by putting other elements into a structure from the Materials Project or the Crystallography Open Database and relaxing it with the learned potential PET-OMat"}, "ground_state": {"method": "r²SCAN+rVV10", "program": "our DFT code", "energy_above_hull_meV_per_atom": 36, "magnetic_order": "none"}, "notes_on_the_results": {"notes": ["Aligned by the mean electrostatic potential, HSE06's valence-band top lies 0.22 eV below r²SCAN+rVV10's, and its conduction-band bottom 0.21 eV above r²SCAN+rVV10's, whose gap is 0.62 eV with the supercell's settings. These values leave out spin–orbit coupling, which narrows the ground state's gap by 0.20 eV. Unless it is said below, a deep level stays put while those edges move, so its depth changes by that edge's shift.", "The level (+1/0) is shallow: no supercell had that charge, and a hydrogen-like model with a calculated band mass of 0.18 free-electron masses binds it by roughly 0.022 eV.", "At a charge of +1, its 3 nearest Al (at first 2.62 Å away) move by up to 0.5 Å outwards and 0.5 Å inwards, and its nearest Cd (at first 2.76 Å away) moves about 0.8 Å outwards.", "At a charge of +3 it or the atoms near it can rearrange, but the best such structure that was found misses being stable by 0.11 eV where it comes nearest: its 3 nearest Al (at first 2.62 Å away) move about 0.5 Å outwards, and its nearest Cd (at first 2.76 Å away) moves about 0.75 Å outwards.", "These energies put the crystal 36 meV per atom above its competing phases of other formulas, so it is taken as level with them, which narrows the chemical potentials' range or fixes them.", "No run was made at a charge of 0, so a deeper state there isn't ruled out. No run was made at a negative charge, since the search stops where PBEsol shows no level of the defect's own for more electrons, so such a state isn't ruled out.", "A separate search, for the crystal's doping limits, found this defect lower, with a formation energy at the valence-band top of 4.38 eV at a charge of −1 and 5.50 eV at −2. So which charges are stable isn't settled, nor is any level or energy that this undercuts. With the Fermi level at the conduction-band bottom, S on Sb's site and a distant vacancy of S together cost 1.3 eV less, so there this vacancy may turn into such a pair.", "These numbers aren't settled, and are only for information. The charges that came out stable are +1 and 0. Counted from the valence-band top, the runs put the level (+1/0) at 1.02 eV.", "With the Fermi level at the valence-band top, the formation energy is 3.21 eV at a charge of +2. By these runs that charge is never stable, and in a larger cell the defect may not keep it."]}, "run_times": {"this_property": ["Our DFT code, r²SCAN single point, 2 runs (4 atoms): 5 s (108 k-points) and 8 s (392 k-points) on 4 vCPUs.", "Our DFT code, r²SCAN single point with band energies, 4 runs (4 atoms, 242 k-points): from 4 s (bands at 12 k-points) to 12 s (bands at 150 k-points) on 4 vCPUs, summing to 28 s.", "Our DFT code, HSE06 single point with band energies (4 atoms, 196 k-points, bands at 1 k-point): 20 s on 16 vCPUs (AMD EPYC 9R45).", "Our DFT code, r²SCAN single point with band energies (4 atoms, 196 k-points, bands at 4 k-points): 3 s on 4 vCPUs (Intel Xeon 6975P-C).", "Our DFT code, r²SCAN DFPT Γ-point phonons, permittivity and Born charges with their ground state (4 atoms, 392 k-points, further k-points of its own for the field's response): 3.9 min on 4 vCPUs (Intel Xeon Platinum 8259CL).", "pydefect, finite-size charge corrections, 12 runs: 2 to 3 s each on 4 vCPUs (AMD EPYC), summing to 28 s.", "Its runs, timed or not, include those on the perfect crystal, and any on an element, but not those behind its hull of competing phases."]}}